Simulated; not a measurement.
{"formula": "Hf2ZrPt4Sb4", "space_group": "I-42m", "property": "lattice thermal conductivity", "of": {"temperature_K": 600}, "method": {"name": "the phonons' Boltzmann equation with three-phonon, four-phonon and isotope scattering, and wave-like tunnelling between branches, on forces from r²SCAN", "program": "The DFT code, phono3py 4.13 and FourPhonon 1.3, with our own scripts for the force constants", "known_error": "In our test of r²SCAN near 300 K on 44 crystals that are bonded in three dimensions, it lay typically 13% above single crystals' measured values and 50% above polycrystals', and one in ten was off by a factor of 2."}, "notes": ["Hf and Zr are ordered here on sites with like surroundings, over which a real sample may mix them at random. The conductivity is the ordered model's. Scattering by disorder is left out, so the disordered alloy's may be several times lower, above all where it mixes unlike masses.", "The conductivity is a mean over directions, for the perfect lattice as it is at 0 K, whether or not that survives to this temperature.", "The force constants were fitted to the forces in 126 randomly displaced supercells, with Born charges found by perturbation theory with r²SCAN.", "The strongest bonds set the cubic forces' share, which says little of a loosely held atom.", "The carriers' medians are weighted by the heat that each mode carries, and that of the free path needn't be the product of the other two. These medians follow whichever modes still carry the heat, so more scattering can raise them.", "Branches are counted from the lowest at each wavevector.", "The phonons' mesh has 810 wavevectors, and a listed mode's share of the heat is that of all its equivalent wavevectors together. The modes nearest Γ also stand for the longer waves that the mesh misses, so their shares, and those of the lowest frequencies, depend on the mesh.", "Tunnelling between branches is in the conductivity, and is left out of the shares of the heat and of the medians.", "An element's sites are numbered in the order in which the structure lists them.", "Wavevectors q are in the reciprocal axes of the conventional cell.", "The values leave out spin–orbit coupling.", "The remaining notes are on the crystal's structure and ground state.", "The gap in r²SCAN is typically 20 to 30% too narrow, by our tests.", "With spin–orbit coupling a gap in r²SCAN is usually too narrow, so it needn't be nearer the real one than the gap without."], "values": {"conductivity_W_per_m_K": 4.0, "conductivity_by_axis_W_per_m_K": {"a": 4.1, "b": 4.1, "c": 3.7}, "isotopically_pure_conductivity_W_per_m_K": 4.0, "conductivity_in_100_nm_grains_W_per_m_K": 2.5, "conductivity_by_axis_within_one_100_nm_grain_W_per_m_K": {"a": 2.6, "b": 2.6, "c": 2.2}, "frequency_below_which_heat_is_carried_in_100_nm_grains_cm-1": {"50%": 52, "90%": 124}, "percent_of_heat_by_the_lowest_three_branches_in_100_nm_grains": 71, "lattice_thermal_diffusivity_mm2_per_s": 2.2, "isochoric_heat_capacity_MJ_per_m3_K": 1.78, "heat_carriers": {"median_free_path_nm": 47, "median_speed_km_per_s": 2.0, "median_lifetime_ps": 18, "percent_of_heat_capacity_that_carries_half_the_heat": 0.96}, "frequency_below_which_heat_is_carried_cm-1": {"50%": 40, "90%": 90}, "percent_of_heat_by_frequency_cm-1": {"0 to 20": 17, "20 to 40": 32, "40 to 60": 25, "60 to 80": 12, "80 to 100": 6, "100 to 120": 2, "120 to 140": 3, "over 140": 4}, "percent_of_heat_by_branch": {"1": 30, "2": 24, "3": 27, "4": 3, "5": 2, "6": 2, "7 to 33": 11}, "modes_that_carry_the_most_heat": [{"branch": 3, "at": "q = (1/9, 0, 0)", "equivalent_wavevectors": 4, "frequency_cm-1": 23, "speed_km_per_s": 4.0, "lifetime_ps": 68, "percent_of_heat": 4.2}, {"branch": 3, "at": "q = (1/9, 0, 1/5)", "equivalent_wavevectors": 8, "frequency_cm-1": 33, "speed_km_per_s": 4.0, "lifetime_ps": 36, "percent_of_heat": 3.7}, {"branch": 1, "at": "q = (1/9, 0, 1/5)", "equivalent_wavevectors": 8, "frequency_cm-1": 15, "speed_km_per_s": 1.9, "lifetime_ps": 150, "percent_of_heat": 3.6}, {"branch": 1, "at": "q = (1/9, 0, 0)", "equivalent_wavevectors": 4, "frequency_cm-1": 13, "speed_km_per_s": 2.3, "lifetime_ps": 150, "percent_of_heat": 3.0}, {"branch": 3, "at": "q = (0, 0, 1/5)", "equivalent_wavevectors": 2, "frequency_cm-1": 21, "speed_km_per_s": 3.9, "lifetime_ps": 88, "percent_of_heat": 2.4}, {"branch": 2, "at": "q = (1/9, 0, 0)", "equivalent_wavevectors": 4, "frequency_cm-1": 14, "speed_km_per_s": 2.4, "lifetime_ps": 110, "percent_of_heat": 2.4}, {"branch": 2, "at": "q = (1/9, 0, 1/5)", "equivalent_wavevectors": 8, "frequency_cm-1": 19, "speed_km_per_s": 2.3, "lifetime_ps": 60, "percent_of_heat": 2.1}, {"branch": 2, "at": "q = (1/9, 1/9, 1/5)", "equivalent_wavevectors": 8, "frequency_cm-1": 20, "speed_km_per_s": 2.1, "lifetime_ps": 70, "percent_of_heat": 1.8}], "heat_capacity_weighted_anharmonic_linewidth_percent_of_frequency": 1.1, "cubic_forces_at_classical_thermal_displacements_percent_of_harmonic": 21, "four_phonon_percent_of_heat_carrying_phonons_scattering": 6, "tunnelling_percent_of_conductivity": 3}, "structure": {"cell": {"a": 6.371, "c": 12.482}, "sites": [["Hf", "4d", 0, 0.5, 0.25], ["Zr", "2a", 0, 0, 0], ["Pt", "8i", 0.2358, 0.2358, 0.1321], ["Sb", "4c", 0, 0.5, 0], ["Sb", "4e", 0, 0, 0.2662]], "relaxed_in": "r²SCAN", "starting_structure": "a calculated one from the Open Quantum Materials Database"}, "ground_state": {"method": "r²SCAN", "program": "dft", "energy_above_hull_meV_per_atom": 0, "magnetic_order": "none"}, "notes_on_the_results": {"notes": ["The conductivity would be 7% higher without four-phonon scattering, and unchanged in the relaxation-time approximation.", "Our own correction for the longest sound waves, which phono3py's mesh samples poorly, gives 12% of the conductivity.", "The grains' walls are taken to scatter every phonon. The conductivity in grains includes 0.12 W/(m K) of tunnelling, which was calculated again with the walls' scattering added to the modes' widths. The values by axis within one grain include tunnelling.", "Tunnelling isn't calculated again for the mean values without four-phonon scattering and with one isotope of each element, but is held at 0.12 W/(m K).", "By the fitted force constants, the lowest optical mode at Γ is 92 cm⁻¹, with 61% of its kinetic energy on Pt and 29% on Sb (24% on Sb1); and the lowest mode of the waves that double the cell, at the zone-boundary point q = (0, 0, 1), is 49 cm⁻¹, moving the atoms mostly perpendicular to c, with 47% of its kinetic energy on Pt, 29% on Hf and 24% on Sb (16% on Sb2). A mode can be low because its atoms are heavy, so these shares needn't show which atom is held most loosely.", "A separate calculation of its harmonic spectrum, by frozen waves, found no imaginary mode at its own wavevectors."]}, "run_times": {"this_property": ["Drawing of randomly displaced supercells: 1 s on 4 vCPUs (AMD EPYC).", "r²SCAN single point, 118 runs: from 12 s (33 atoms, 12 k-points) to 47 s (55 atoms, 16 k-points) on 16 vCPUs (AMD EPYC), summing to 44 min.", "r²SCAN single point, 12 runs (33 atoms, 9 k-points): 23 to 34 s each on 4 vCPUs (AMD EPYC), summing to 5.8 min.", "r²SCAN DFPT permittivity and Born charges with their ground state (11 atoms, 75 k-points, further k-points of its own for the field's response): 55 s on 16 vCPUs (AMD EPYC).", "phono3py and FourPhonon, phonon Boltzmann transport with three-phonon scattering and randomly sampled four-phonon processes, after a fit of force constants to given forces (11 atoms, 810 three-phonon q-points): 2.9 min on 16 vCPUs (AMD EPYC).", "Together these used 13 vCPU-hours."]}}